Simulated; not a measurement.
{"formula": "CoNi15Zn4", "space_group": "P4/mmm", "property": "electric field gradients and quadrupole couplings", "method": {"name": "r²SCAN", "program": "our DFT code", "known_error": "In our tests on 74 crystals, none a known magnet or with a U, 83 quadrupole couplings lay typically 10% from the measured ones, but small ones can be far off, and in four salts with nearly degenerate d orbitals Fe's Mössbauer splittings were mostly 1.6 to 3 times too large."}, "notes": ["The gradients are for atoms at rest. Vzz is the tensor's principal value of largest size. A coupling is the size of eQVzz/h, for the isotope's tabulated quadrupole moment Q (Stone, IAEA, INDC(NDS)-0833, 2021). A site's number counts its element's sites in the structure's order.", "The gradients are those of the magnetic state, whose order, uneven filling of the orbitals or slight distortion can give a site a gradient or an asymmetry that the structure's symmetry forbids. Where it makes a site's atoms differ, the largest is given. An NQR line leaves out the hyperfine field of that order, which would split it.", "The remaining notes are on the crystal's structure and ground state.", "r²SCAN puts the magnetic metals Cr, Fe and Co too low in energy beside many of their compounds, so one that has been made can seem unstable, most of all where that element is among its competing phases.", "r²SCAN can give a metal moments that are too large, or that the real one lacks, and can choose the wrong order."], "caution": "Some of these results are doubtful; see the notes after them.", "values": {"sites": {"Co": {"Vzz_1e21_V_per_m2": 3.27, "asymmetry": 0.0, "Vzz_axis": "along c", "isotope": "59Co", "quadrupole_coupling_size_MHz": 33.2, "highest_NQR_line_MHz": 7.12}, "Ni1": {"Vzz_1e21_V_per_m2": -0.68, "asymmetry": 0.0, "isotope": "61Ni", "quadrupole_coupling_size_MHz": 2.68, "highest_NQR_line_MHz": 1.34}, "Ni2": {"Vzz_1e21_V_per_m2": -0.72, "asymmetry": 0.07, "isotope": "61Ni", "quadrupole_coupling_size_MHz": 2.82, "highest_NQR_line_MHz": 1.41}, "Ni3": {"Vzz_1e21_V_per_m2": 0.3, "asymmetry": 0.0, "isotope": "61Ni", "quadrupole_coupling_size_MHz": 1.18, "highest_NQR_line_MHz": 0.588}, "Ni4": {"Vzz_1e21_V_per_m2": -0.5, "asymmetry": 0.0, "isotope": "61Ni", "quadrupole_coupling_size_MHz": 1.97, "highest_NQR_line_MHz": 0.984}, "Ni5": {"Vzz_1e21_V_per_m2": 0.69, "asymmetry": 0.48, "isotope": "61Ni", "quadrupole_coupling_size_MHz": 2.69, "highest_NQR_line_MHz": 1.39}, "Ni6": {"Vzz_1e21_V_per_m2": 0.13, "asymmetry": 0.98, "isotope": "61Ni", "quadrupole_coupling_size_MHz": 0.511, "highest_NQR_line_MHz": 0.294}, "Zn1": {"Vzz_1e21_V_per_m2": 0.16, "asymmetry": 0.0, "isotope": "67Zn", "quadrupole_coupling_size_MHz": 0.479, "highest_NQR_line_MHz": 0.144}, "Zn2": {"Vzz_1e21_V_per_m2": 0.01}}}, "structure": {"cell": {"a": 3.52, "c": 17.643}, "sites": [["Co", "1a", 0, 0, 0], ["Ni", "1c", 0.5, 0.5, 0], ["Ni", "2e", 0, 0.5, 0.5], ["Ni", "2h", 0.5, 0.5, 0.1981], ["Ni", "2h", 0.5, 0.5, 0.3995], ["Ni", "4i", 0, 0.5, 0.0964], ["Ni", "4i", 0, 0.5, 0.2988], ["Zn", "2g", 0, 0, 0.1988], ["Zn", "2g", 0, 0, 0.3995]], "relaxed_in": "r²SCAN", "starting_structure": "a calculated one from the Alexandria database"}, "ground_state": {"method": "r²SCAN", "program": "our DFT code", "energy_above_hull_meV_per_atom": 16, "magnetic_order": "ferromagnetic"}, "notes_on_the_results": {"notes": ["By Löwdin's projections, Co's d orbitals hold 7.66 electrons, and dxy + dx²−y² − (dxz + dyz)/2 − dz² is +0.12, with z along the axis of Vzz. These counts move charge from anions to cations, so they compare only between sites with like neighbours, and to about 0.03 electron. A positive imbalance makes Vzz more positive, but uneven p orbitals, which aren't counted, often outweigh it.", "The gradient at Ni1, Ni2, Ni3, Ni4, Ni5 and Ni6 is less sure than the known error says. In our repeats of gradients over 0.3 × 10²¹ V/m² that passed our other checks, our DFT code's and VASP's sizes differed by over a quarter at 17 of 48 sites of Ni and 12 of 44 of Ir, against 4% of all others.", "At Ni1, Ni2, Ni3, Ni4, Ni5, Ni6, Zn1 and Zn2, a coarser mesh of k-points may change the gradient by up to a quarter, or by 0.04 × 10²¹ V/m² where it is small.", "At Zn2 the asymmetry comes out as 0.00, and 67Zn's coupling and highest NQR line as 0.018 and 0.005 MHz. Only Vzz is given as a value, and it shows only that the gradient is near zero, since in a metal so small a one may be mostly the k-mesh's noise.", "Where the asymmetry is near 1, Vzz's sign and axis say little."]}, "run_times": {"this_property": ["Our DFT code, r²SCAN single point with electric field gradients, 2 runs (20 atoms, spin-polarised): 3.2 min (392 k-points) and 3.6 min (900 k-points) on 16 vCPUs (Intel Xeon).", "Our DFT code, r²SCAN single point (20 atoms, 968 k-points, spin-polarised): 6.5 min on 16 vCPUs (Intel Xeon).", "Together these used 3.6 vCPU-hours."]}}